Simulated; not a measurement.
{"formula": "Rb4LiPa3Te8", "space_group": "R-3m", "property": "magnetic ground state among collinear orders", "method": {"name": "r²SCAN+rVV10", "program": "dft", "known_error": "On compounds of Ce, Yb and the actinides in our tests, it told rightly whether a magnet has a net moment or is an antiferromagnet in 29 of 41, and gave moments to 30 of 43 that have no magnetic order. Its competing phases and elements may have used any of our builds. Put on one zero, their energies agreed within 0.13 meV per atom in nine of ten, but about one magnetic run in fifty ended in another state."}, "notes": ["The moments are spins alone, and a site's is that within a sphere whose radius is about 0.4 of its atom's shortest bond.", "A label such as Te1 counts that element's sites, in the structure's order.", "The values with spin–orbit coupling rest on a further run, with no atom moved and the spins started along c. All the others leave it out.", "The polarisation is averaged over about 0.1 eV.", "Few compounds of Pa have been made, so a missing competing phase is likelier than usual.", "A partly filled 5f shell has several states in r²SCAN, and a calculation can end in one that is up to 0.1 eV per atom above the lowest, with another gap and another ranking of the magnetic orders. In our tests, r²SCAN's volumes for metals with moments on uranium, plutonium or americium ran from 6% too small to 15% too large.", "r²SCAN+rVV10 can give a metal moments that are too large, or that the real one lacks, and can choose the wrong order."], "caution": "Some of these results are doubtful; see the notes after them.", "structure": {"cell": {"a": 9.018, "c": 25.431}, "sites": [["Rb", "3a", 0, 0, 0], ["Rb", "9e", 0.5, 0, 0], ["Li", "3b", 0, 0, 0.5], ["Pa", "9d", 0.5, 0, 0.5], ["Te", "6c", 0, 0, 0.236], ["Te", "18h", 0.1655, 0.8345, 0.0996]], "relaxed_in": "r²SCAN+rVV10", "starting_structure": "a calculated one from the Alexandria database"}, "values": {"magnetic_order": "ferromagnetic", "kind_of_order_is_decided_in_this_method": false, "net_moment_μB_per_formula_unit": 4.0, "magnetisation_T": 0.078, "site_moments_μB": {"Pa": 1.23, "Te1": -0.04, "Te2": -0.04}, "spin_polarisation_at_fermi_level_percent": 100, "whole_band_gap_of_the_insulating_spin_eV": 2.0, "with_spin_orbit": {"sizes_of_spin_moments_μB": {"Pa": 1.12}, "net_spin_moment_μB_per_formula_unit": 3.75}, "without_it_on_the_same_k_points": {"sizes_of_spin_moments_μB": {"Pa": 1.23}, "net_spin_moment_μB_per_formula_unit": 4.0}, "list_of_orders": [{"order": "parallel spins", "energy_meV_per_magnetic_atom": 0}, {"order": "spins opposed in none of the Pa–Pa pairs at 4.51 Å and all at 8.87 Å", "energy_meV_per_magnetic_atom": 0.5}, {"order": "spins opposed in 2/3 of the Pa–Pa pairs at 4.51 Å and 1/3 at 8.87 Å", "energy_meV_per_magnetic_atom": 11.5}, {"order": "spins opposed in 1/3 of the Pa–Pa pairs at 4.51 Å and 1/3 at 8.87 Å", "energy_meV_per_magnetic_atom": 40}]}, "ground_state": {"method": "r²SCAN+rVV10", "program": "dft", "energy_above_hull_meV_per_atom": 29}, "notes_on_the_results": {"notes": ["By their coarse meshes of k-points, the list's energies can be several meV off.", "The moments on protactinium are the spins alone, without the orbital moment, which opposes the spin and is usually as large or larger. The real moments on protactinium, and their order, may be quite different, and in many such metals they vanish.", "The magnetic order is undecided, since the lowest states are too close to rank with confidence. One of them has opposed spins and no net moment, and the values are for another.", "This is the lowest state found from seven collinear starts. The list's distances and energies, per Pa, are from rougher runs with fewer k-points, on the structure relaxed from parallel spins. With the two compared states relaxed and with the full k-points, the best other state (spins opposed in 2/3 of the pairs at 4.51 Å and 1/3 at 8.87 Å) lies 0.2 meV per Pa higher. The gap depends on the order: in r²SCAN+rVV10 and on the same k-points, another state, with opposed spins and no net moment, has a gap of 0.30 eV. The list leaves out further states, from +40 up.", "It is a half-metal, with its gap in the minority spin. DFT can miss strong correlation in the 5f bands of protactinium, so the real states at the Fermi level may be quite different.", "Spin–orbit coupling takes the ground state's density of states at the Fermi level from 0.45 to 0.57 per eV per atom."]}}